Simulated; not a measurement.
{"material": "amorphous Hf₆₀La₄₀ oxynitride with 17% N", "nominal_atomic_percent": {"Hf": 22.56, "La": 15.04, "N": 10.61, "O": 51.79}, "how_its_cells_were_made": "The learned potential PET-MAD-S 1.6 cooled 6 melts of about 100 atoms (starting temperature 4400 to 4500 K) at 96 to 99 K/ps, with its pressure corrected to DFT's, to 45% of their starting temperature, and then to 300 K in a few ps. VASP, in r²SCAN+rVV10 without spin, then relaxed each glass's atoms and volume at 0 K. Springs kept the hot anions from pairing. So fast a quench leaves more disorder than a real glass has, and the composition may really crystallise or unmix.", "cell": "Number 2 of 6. One cell's values scatter about the glass's.", "atoms_in_the_cell": {"Hf": 23, "La": 15, "N": 11, "O": 52}, "structure": {"method": "A learned potential's quench, last relaxed in r²SCAN+rVV10 by our DFT code.", "cubic_cell_side_angstrom": 11.351, "positions_angstrom": {"Hf": [[9.9, 9.35, 6.13], [10.43, 11.04, 3.15], [6.29, 2.29, 7.76], [3.09, 7.5, 0.45], [9.21, 7.9, 2.74], [1.09, 8.06, 3.41], [8.33, 0.38, 8.9], [2.38, 1.77, 7.81], [0.87, 3.15, 5.45], [5.12, 4.5, 10.36], [6.94, 9.27, 7.98], [4.21, 7.59, 8.81], [1.2, 11.22, 5.48], [4.75, 2.17, 1.28], [7.3, 6.01, 8.41], [5.63, 4.75, 6.1], [4.36, 2.15, 5.07], [0.16, 9.5, 0.53], [1.45, 1.09, 10.92], [1.67, 1.69, 2.66], [4.78, 10.84, 6.58], [8.87, 5.44, 11.08], [10.65, 6.91, 9.13]], "La": [[4.89, 0.03, 10.03], [1.57, 9.75, 8.64], [1.65, 4.63, 10.58], [6.6, 7.57, 5.07], [7.02, 10.83, 3.76], [3.32, 5.04, 3.13], [11.01, 4.61, 2.23], [6.96, 8.29, 0.16], [7.06, 4.59, 2.48], [8.25, 1.53, 0.62], [10.49, 3.05, 8.43], [9.84, 5.81, 5.6], [3.79, 10.27, 2.33], [8.71, 2.23, 5.06], [2.3, 5.93, 6.62]], "N": [[9.83, 9.52, 1.7], [0.08, 9.6, 4.4], [10.9, 6.82, 3.07], [1.31, 3.53, 3.46], [3.75, 6.0, 10.17], [5.91, 4.27, 8.33], [1.82, 8.84, 1.57], [4.41, 1.56, 7.19], [6.31, 9.63, 5.89], [2.69, 0.42, 9.4], [6.32, 2.8, 5.67]], "O": [[8.4, 1.88, 7.51], [0.62, 5.2, 5.37], [2.57, 7.09, 4.29], [6.85, 5.48, 10.66], [2.12, 5.87, 1.28], [3.5, 8.84, 10.33], [9.08, 5.1, 8.93], [4.92, 6.54, 7.02], [7.81, 7.65, 7.26], [6.43, 0.1, 7.85], [2.77, 10.57, 6.54], [4.8, 9.54, 8.2], [0.1, 10.25, 6.92], [10.28, 3.41, 6.14], [0.04, 1.27, 4.21], [8.83, 7.32, 10.11], [7.54, 5.39, 6.38], [3.75, 2.41, 3.01], [1.16, 2.77, 0.87], [8.97, 7.93, 4.78], [0.5, 5.43, 8.65], [2.25, 11.21, 3.6], [2.98, 0.82, 1.02], [6.25, 7.65, 9.28], [6.57, 2.38, 2.09], [10.58, 7.63, 7.26], [4.92, 4.3, 1.19], [0.35, 8.16, 10.31], [7.17, 8.72, 2.87], [5.55, 0.14, 1.1], [4.91, 0.23, 4.56], [7.3, 10.15, 10.0], [8.83, 10.14, 7.73], [10.85, 5.48, 11.14], [3.8, 4.15, 5.37], [9.66, 1.35, 10.0], [2.46, 7.75, 7.93], [0.33, 0.25, 1.6], [4.71, 7.95, 1.38], [9.01, 4.28, 3.78], [4.36, 2.62, 10.64], [0.36, 10.84, 10.45], [6.88, 1.63, 9.84], [5.71, 5.54, 4.14], [8.82, 3.76, 0.83], [9.08, 10.89, 4.92], [1.19, 2.55, 9.51], [0.57, 1.37, 6.98], [8.36, 6.56, 1.43], [1.91, 3.66, 7.2], [2.41, 1.7, 5.44], [8.82, 0.9, 2.79]]}}, "density": {"method": "The volume that VASP's r²SCAN+rVV10 gave after the learned potential's quench.", "known_error": "It was 4% from the measured density (root mean square) in 45 oxide glasses and dense films.", "g_per_cm3": 8.15}, "thermal_conductivity": {"method": "Calculated by the harmonic theory of Allen and Feldman, in r²SCAN+rVV10 without spin, by our plane-wave PAW DFT code. That relaxed the cell's atoms again at its volume, to 0.003 eV/Å, and found its force constants by perturbation theory, at 500 eV and Γ. They were interpolated to 4×4×4 wavevectors, with the long-ranged forces of the Born charges. A mode's diffusivity sums its couplings to the others by the heat flux, and we gave that sum's delta function a Gaussian's standard deviation of 0.96 meV, which is four spacings of the lower half of the modes. The modes have Bose–Einstein statistics, and the structure is frozen at every temperature. Anharmonicity, the long free paths of sound waves, any electrons' heat and a film's interfaces are left out.", "known_error": "It usually reads low, and it failed its check on films. For about 55 bulk oxide glasses at room temperature, it gave a median 0.8 of the measured value, and 0.65 to 1.1 for eight in ten. About a quarter of those were measured as diffusivities, which we multiplied by our own heat capacities. For 19 oxide and nitride films the median was 0.8 too, but that range was 0.5 to 1.6, and it predicted the changes between one laboratory's films no better than assuming none. In–Zn and In–Ga–Zn oxides read 0.45 to 0.75, and no oxide of Hf or Zr could be checked. Other temperatures are nearly unchecked, and the cold values can be much lower still, as Si₃N₄'s was at 100 K.", "at_300_k_w_per_m_k": 0.753, "along_x_y_and_z_at_300_k_w_per_m_k": [0.719, 0.795, 0.746], "by_temperature_w_per_m_k": {"100 K": 0.408, "150 K": 0.541, "200 K": 0.638, "250 K": 0.706, "300 K": 0.753, "400 K": 0.811, "500 K": 0.842, "600 K": 0.86}}, "dielectric_response": {"method": "Perturbation theory in r²SCAN+rVV10 by our DFT code, on a shifted 2×2×2 mesh, with the ions' part from the harmonic modes at Γ. One soft mode can dominate that part in a cell.", "known_error": "These weren't themselves checked against measurements. In 356 oxide cells both constants were a median 2% above those of a method in VASP, whose static constant erred by about 25% against measured oxides. That one was 1.6 to 1.8 times too high for five of nine films with much La or Zr, and only 0.4 to 0.6 of the four highest measured constants, those of Nb₂O₅, SrTa₂O₆, LaLuO₃ and a bismuth borate.", "electronic_dielectric_constant": 4.75, "static_dielectric_constant": 23.4, "mean_born_charges_e": {"Hf": 4.62, "La": 4.25, "N": -3.13, "O": -2.61}}, "run_times": ["r²SCAN+rVV10 relaxation, perturbation theory with a field and Allen–Feldman sums in our DFT code (101 atoms): 931 s on 16 vCPUs (AMD EPYC)."]}